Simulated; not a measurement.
{"formula": "Hf3Cu2Al3", "space_group": "Cmcm", "property": "electric field gradients and quadrupole couplings", "method": {"name": "r²SCAN", "program": "dft", "known_error": "In our tests on 74 crystals, 83 quadrupole couplings of various elements lay typically 10% from the measured ones, and within 25% four times in five, though small ones can be far off."}, "notes": ["The gradients are for atoms at rest. Vzz is the tensor's principal value of largest size. A coupling is the size of eQVzz/h, for the isotope's tabulated quadrupole moment Q (Stone, IAEA, INDC(NDS)-0833, 2021). A site's number counts its element's sites in the structure's order.", "Spin–orbit coupling is left out, which can move the gradients at and beside Hf. In our tests it moved some heavy elements' by next to nothing, and Bi's in Bi₂Se₃ by over half."], "caution": "Some of these results are doubtful; see the notes after them.", "structure": {"cell": {"a": 4.057, "b": 9.865, "c": 13.554}, "sites": [["Hf", "4c", 0, 0.1468, 0.25], ["Hf", "8f", 0, 0.426, 0.117], ["Cu", "8f", 0, 0.2874, 0.6052], ["Al", "4c", 0, 0.8588, 0.25], ["Al", "8f", 0, 0.1244, 0.0374]], "relaxed_in": "r²SCAN", "starting_structure": "a calculated one from the Alexandria database"}, "values": {"sites": {"Hf1": {"Vzz_1e21_V_per_m2": 14.7, "asymmetry": 0.33, "isotope": "177Hf", "quadrupole_coupling_size_MHz": 1198, "highest_NQR_line_MHz": 254}, "Hf2": {"Vzz_1e21_V_per_m2": -14.2, "asymmetry": 0.24, "isotope": "177Hf", "quadrupole_coupling_size_MHz": 1161, "highest_NQR_line_MHz": 247}, "Cu": {"Vzz_1e21_V_per_m2": 2.8, "asymmetry": 0.01, "Vzz_axis": "at 69° to its shortest bond (to Al)", "isotope": "63Cu", "quadrupole_coupling_size_MHz": 14.9, "highest_NQR_line_MHz": 7.45}, "Al1": {"Vzz_1e21_V_per_m2": 1.14, "asymmetry": 0.97, "isotope": "27Al", "quadrupole_coupling_size_MHz": 4.05, "highest_NQR_line_MHz": 1.08}, "Al2": {"Vzz_1e21_V_per_m2": 1.73, "asymmetry": 0.06, "isotope": "27Al", "quadrupole_coupling_size_MHz": 6.14, "highest_NQR_line_MHz": 1.84}}}, "ground_state": {"method": "r²SCAN", "program": "dft", "energy_above_hull_meV_per_atom": 61, "magnetic_order": "none"}, "notes_on_the_results": {"notes": ["Among the atoms of Cu, Vzz lies along 2 different directions.", "By Löwdin's projections, Cu's d orbitals hold 9.64 electrons, and dxy + dx²−y² − (dxz + dyz)/2 − dz² is −0.01, with z along the axis of Vzz. These counts move charge from anions to cations, so they compare only between sites with like neighbours, and to about 0.03 electron. A positive imbalance makes Vzz more positive, but uneven p orbitals, which aren't counted, often outweigh it.", "At Hf1, Hf2, Al1 and Al2, a coarser mesh of k-points may change the gradient by up to a quarter, or by 0.04 × 10²¹ V/m² where it is small.", "Where the asymmetry is near 1, Vzz's sign and axis say little."]}, "run_times": {"this_property": ["r²SCAN single point with electric field gradients, 2 runs (16 atoms): 26 s (384 k-points) and 34 s (768 k-points) on 16 vCPUs (Intel Xeon).", "r²SCAN single point (16 atoms, 384 k-points): 43 s on 16 vCPUs (Intel Xeon).", "Together these used 27 vCPU-minutes."]}}